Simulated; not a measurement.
{"series": "The Au–Cu system (further candidates)", "what_changes": "the structure, and the share of Cu where the formulas differ", "about": "These values are gathered from the members' own records, and the series may have further members that aren't given here. A pair of members is compared in the methods that have both. The methods disagree on it if two put it in opposite orders, each by more than any stated margin, and it's otherwise too close to tell if one is within that margin. Signs are counted likewise. A percentage is null where the mean size is within the margin. Agreement between methods doesn't show that they're right.", "quantities": [{"quantity": "the mean ρλ at 295 K, in 1e-16 Ω m²", "methods_and_checks": ["Plane-wave PAW DFT, on perfect crystals, each at its functional's own 0 K lattice."], "members": [{"member": "CuAu3 (space group Pm-3m)", "r²SCAN": 10.3, "PBEsol": 10.9, "RPBE": 10.3, "r²SCAN with spin–orbit coupling": 11.0, "LAK": 9.73, "TASK": 9.81, "HSE06": 10.8}, {"member": "CuAu (space group P4/mmm)", "note": "Its lattice has imaginary harmonic phonons at 295 K in r²SCAN, PBEsol and r²SCAN with spin–orbit coupling, of up to 2.3i meV. Whether the real crystal keeps this structure wasn't calculated.", "r²SCAN": 7.96, "PBEsol": 8.25, "RPBE": 8.32, "r²SCAN with spin–orbit coupling": 8.28, "LAK": 7.86, "TASK": 7.85, "HSE06": 8.15}, {"member": "Cu3Au (space group Pm-3m)", "r²SCAN": 9.21, "PBEsol": 9.5, "RPBE": 9.33, "r²SCAN with spin–orbit coupling": 9.74, "LAK": 8.94, "TASK": 8.83, "HSE06": 9.49}], "agreement": {"margin": 0.05, "all methods": {"on_each_member's_sign": {"agree": 3, "disagree": 0}, "on_each_pair's_order": {"agree": 3, "disagree": 0}}, "PBEsol against r²SCAN": {"on_each_member's_sign": {"agree": 3, "disagree": 0}, "on_each_pair's_order": {"agree": 3, "disagree": 0}, "mean_difference": 0.393, "mean_absolute_difference_as_percent_of_the_mean_size": 4.3, "mean_absolute_difference_in_changes_between_members_as_percent_of_their_mean_size": 13.2}, "RPBE against r²SCAN": {"on_each_member's_sign": {"agree": 3, "disagree": 0}, "on_each_pair's_order": {"agree": 3, "disagree": 0}, "mean_difference": 0.16, "mean_absolute_difference_as_percent_of_the_mean_size": 1.7, "mean_absolute_difference_in_changes_between_members_as_percent_of_their_mean_size": 15.4}, "r²SCAN with spin–orbit coupling against r²SCAN": {"on_each_member's_sign": {"agree": 3, "disagree": 0}, "on_each_pair's_order": {"agree": 3, "disagree": 0}, "mean_difference": 0.517, "mean_absolute_difference_as_percent_of_the_mean_size": 5.6, "mean_absolute_difference_in_changes_between_members_as_percent_of_their_mean_size": 16.2}, "LAK against r²SCAN": {"on_each_member's_sign": {"agree": 3, "disagree": 0}, "on_each_pair's_order": {"agree": 3, "disagree": 0}, "mean_difference": -0.313, "mean_absolute_difference_as_percent_of_the_mean_size": 3.4, "mean_absolute_difference_in_changes_between_members_as_percent_of_their_mean_size": 20.1}, "TASK against r²SCAN": {"on_each_member's_sign": {"agree": 3, "disagree": 0}, "on_each_pair's_order": {"agree": 3, "disagree": 0}, "mean_difference": -0.327, "mean_absolute_difference_as_percent_of_the_mean_size": 3.6, "mean_absolute_difference_in_changes_between_members_as_percent_of_their_mean_size": 16.2}, "HSE06 against r²SCAN": {"on_each_member's_sign": {"agree": 3, "disagree": 0}, "on_each_pair's_order": {"agree": 3, "disagree": 0}, "mean_difference": 0.323, "mean_absolute_difference_as_percent_of_the_mean_size": 3.5, "mean_absolute_difference_in_changes_between_members_as_percent_of_their_mean_size": 13.2}}}, {"quantity": "the bulk's mean phonon-limited resistivity at 295 K, in µΩ cm", "methods_and_checks": ["Plane-wave PAW DFT, on perfect crystals, each at its functional's own 0 K lattice. The linearised Boltzmann equation was solved with harmonic phonons and their couplings from density-functional perturbation theory. It leaves out thermal expansion, anharmonicity, defects, and scattering by other electrons or by spins. A mean resistivity is that of the mean conductivity. A mean free path is the Fermi surface's ρλ over the resistivity, unless it's weighted by the current. This method missed its lab check. At room temperature the main method differed from the measured phonon-limited resistivities of 10 compounds by a factor of 1.6 on average (7 too low). Studies of one compound can differ by 70%. It differed from 16 less certain values, most of which include defects' resistance, by a factor of 1.9 on average (15 too low)."], "members": [{"member": "CuAu3 (space group Pm-3m)", "r²SCAN": 4.92, "PBEsol": 4.83, "RPBE": 5.2, "r²SCAN with spin–orbit coupling": 6.13}, {"member": "CuAu (space group P4/mmm)", "note": "Its lattice has imaginary harmonic phonons at 295 K in r²SCAN, PBEsol and r²SCAN with spin–orbit coupling, of up to 2.3i meV. Whether the real crystal keeps this structure wasn't calculated.", "RPBE": 3.38}, {"member": "Cu3Au (space group Pm-3m)", "r²SCAN": 3.09, "PBEsol": 3.12, "RPBE": 3.31, "r²SCAN with spin–orbit coupling": 3.51}], "agreement": {"margin": 0.05, "all methods": {"on_each_member's_sign": {"agree": 2, "disagree": 0}, "on_each_pair's_order": {"agree": 1, "disagree": 0}}, "r²SCAN against RPBE": {"on_each_member's_sign": {"agree": 2, "disagree": 0}, "on_each_pair's_order": {"agree": 1, "disagree": 0}, "mean_difference": -0.25, "mean_absolute_difference_as_percent_of_the_mean_size": 5.9, "mean_absolute_difference_in_changes_between_members_as_percent_of_their_mean_size": 3.2}, "PBEsol against RPBE": {"on_each_member's_sign": {"agree": 2, "disagree": 0}, "on_each_pair's_order": {"agree": 1, "disagree": 0}, "mean_difference": -0.28, "mean_absolute_difference_as_percent_of_the_mean_size": 6.6, "mean_absolute_difference_in_changes_between_members_as_percent_of_their_mean_size": 9.5}, "r²SCAN with spin–orbit coupling against RPBE": {"on_each_member's_sign": {"agree": 2, "disagree": 0}, "on_each_pair's_order": {"agree": 1, "disagree": 0}, "mean_difference": 0.565, "mean_absolute_difference_as_percent_of_the_mean_size": 13.3, "mean_absolute_difference_in_changes_between_members_as_percent_of_their_mean_size": 38.6}}}, {"quantity": "the mean resistivity of a 10 nm square line with diffuse walls at 295 K, in µΩ cm", "methods_and_checks": ["Plane-wave PAW DFT, on perfect crystals, each at its functional's own 0 K lattice. Each film or square line is a flawless single crystal at 295 K, with the bulk's bands, and with walls that are assumed to scatter every electron diffusely. Grain boundaries, liners, surface states and confinement are left out, so the narrowest widths only show that model's limit. It's solved in the relaxation-time approximation, in which each state takes the transport time of the nearest patch of the Fermi surface in the bulk's full Boltzmann solution for scattering by phonons. A mean is over 192 evenly spread orientations, as for long grains in series. This model passed its lab check on elemental metals' films. With diffuse faces the main method differed from 16 measured rises in resistivity of thin single-crystal films, of 6 elemental metals and nearly all from one laboratory, by 39% on average (12 too low), where our limit for passing is 50%, and gave about half of the one magnet's. It differed from 12 less certain values by a factor of 1.5 on average. An earlier study of this model missed a stricter limit on more films. Lines are unchecked. No compound has a firm check."], "members": [{"member": "CuAu3 (space group Pm-3m)", "r²SCAN": 15.2, "PBEsol": 15.8, "RPBE": 15.4, "r²SCAN with spin–orbit coupling": 17.2}, {"member": "CuAu (space group P4/mmm)", "note": "Its lattice has imaginary harmonic phonons at 295 K in r²SCAN, PBEsol and r²SCAN with spin–orbit coupling, of up to 2.3i meV. Whether the real crystal keeps this structure wasn't calculated.", "RPBE": 11.5}, {"member": "Cu3Au (space group Pm-3m)", "r²SCAN": 12.3, "PBEsol": 12.6, "RPBE": 12.6, "r²SCAN with spin–orbit coupling": 13.3}], "agreement": {"margin": 0.2, "all methods": {"on_each_member's_sign": {"agree": 2, "disagree": 0}, "on_each_pair's_order": {"agree": 1, "disagree": 0}}, "r²SCAN against RPBE": {"on_each_member's_sign": {"agree": 2, "disagree": 0}, "on_each_pair's_order": {"agree": 1, "disagree": 0}, "mean_difference": -0.25, "mean_absolute_difference_as_percent_of_the_mean_size": 1.8, "mean_absolute_difference_in_changes_between_members_as_percent_of_their_mean_size": 3.6}, "PBEsol against RPBE": {"on_each_member's_sign": {"agree": 2, "disagree": 0}, "on_each_pair's_order": {"agree": 1, "disagree": 0}, "mean_difference": 0.2, "mean_absolute_difference_as_percent_of_the_mean_size": 1.4, "mean_absolute_difference_in_changes_between_members_as_percent_of_their_mean_size": 14.3}, "r²SCAN with spin–orbit coupling against RPBE": {"on_each_member's_sign": {"agree": 2, "disagree": 0}, "on_each_pair's_order": {"agree": 1, "disagree": 0}, "mean_difference": 1.25, "mean_absolute_difference_as_percent_of_the_mean_size": 8.9, "mean_absolute_difference_in_changes_between_members_as_percent_of_their_mean_size": 39.3}}}]}